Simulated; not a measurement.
{"formula": "Cr3Al4", "space_group": "I4/mmm", "property": "surface energy and work function", "of": {"face": "(1 0 3)", "termination": "half a plane of Cr, with Cr at 0.43 Å and Al at 0.81 Å beneath it as cut"}, "method": {"name": "r²SCAN on a slab", "program": "dft", "known_error": "In our r²SCAN tests on four faces of Fe and Ni, work functions were 0.25 to 1.0 eV too low, and Fe's mean surface energy matched measurement; other magnets' are untested."}, "notes": ["The slab was started in the crystal's magnetic order, and no other was tried at the face.", "The surface stress is rough: in our test on one face of a metal, it went from 0.8 to 1.9 N/m with the mesh and the thickness.", "The moments are sizes, for each element's outermost atoms, however deep those lie. Each is within a sphere whose radius is about 0.4 of its atom's shortest bond, so a change in that bond at the face changes the value by that alone.", "The cut leaves half of one plane on each side, and a face that ends in a whole plane can have very different values.", "The slab is bare and stoichiometric. A learned potential (PET-OMat) chose its cut and starting positions, from which r²SCAN relaxed it. A reconstruction may have been missed, and no other thickness was tried.", "The remaining notes are on the crystal's structure and ground state.", "r²SCAN puts the magnetic metals Cr, Fe and Co too low in energy beside many of their compounds, so one that has been made can seem unstable, most of all where that element is among its competing phases.", "r²SCAN can give a metal moments that are too large, or that the real one lacks, and can choose the wrong order."], "values": {"surface_energy_J_per_m2": 1.9, "work_function_eV": 3.99, "tensile_surface_stress_averaged_over_directions_N_per_m": 1.3, "outer_atoms_move_out_from_slab_middle_A": {"Cr": 0.22}, "moment_within_spheres_of_topmost_atoms_μB": {"Cr": 3.71}, "their_moment_within_spheres_in_the_crystal_μB": {"Cr": 2.3}}, "structure": {"cell": {"a": 3.032, "c": 21.044}, "sites": [["Cr", "2a", 0, 0, 0], ["Cr", "4e", 0, 0, 0.2814], ["Al", "4e", 0, 0, 0.1485], ["Al", "4e", 0, 0, 0.4308]], "relaxed_in": "r²SCAN", "starting_structure": "a calculated one from the Alexandria database", "slab": {"atoms": 56, "thickness_A": 11.1, "surface_cell": {"a": 3.03, "b": 22.93, "gamma": 90.0}}}, "ground_state": {"method": "r²SCAN", "program": "dft", "energy_above_hull_meV_per_atom": 115, "magnetic_order": "antiferromagnetic"}, "notes_on_the_results": {"notes": ["The cut breaks 25.9 Cr–Al (2.59 to 3.13 Å), 23.0 Al–Al (2.72 to 3.03 Å) and 14.4 Cr–Cr (2.52 to 3.03 Å) bonds per nm², for the two new faces together.", "Another cut of this face gives 1.91 J/m², as the mean of its two sides."]}, "run_times": {"this_property": ["The learned potential PET-OMat, first guess at the structure, which DFT may not use (14 atoms): 11 s on 4 vCPUs (AMD EPYC).", "The learned potential PET-OMat, screening and relaxations of candidate slabs, 4 runs: from 50 s (at most 96 atoms, 1 face) to 2.2 min (at most 96 atoms, 11 faces) on 16 vCPUs (AMD EPYC), summing to 5.2 min.", "r²SCAN relaxation in a fixed cell, 5 runs (spin-polarised, cell with vacuum): from 26 s (14 atoms, 144 k-points, 4 steps) to 8.8 min (56 atoms, 24 k-points, 7 steps) on 16 vCPUs (Intel Xeon), summing to 19 min.", "r²SCAN single point, 8 runs (spin-polarised): from 11 s (14 atoms, 1,296 k-points) to 7.4 min (56 atoms, 54 k-points, cell with vacuum) on 16 vCPUs, summing to 18 min.", "Together these used 11 vCPU-hours.", "These runs were for 5 cuts of its faces together."]}}